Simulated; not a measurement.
{"formula": "NaBrO3", "space_group": "P2_13", "property": "Raman spectrum", "method": {"name": "harmonic modes at Γ, from force constants, Born charges and Raman tensors by perturbation theory in r²SCAN, with Placzek's formula for a powder's areas at 532 nm and 300 K, off resonance", "program": "The DFT code, with our own scripts for the modes, their symmetries and their areas", "known_error": "In our tests on 40 insulators, half of 110 measured Raman lines were met within 1.4%, and nine in ten within 7%; the line of largest area was the one that is measured strongest in 8 of 10 crystals (whose spectra we took from memory), and no efficiency was set against a measured one."}, "notes": ["Strongest means of largest area. Widths aren't calculated, and a narrow line may stand taller.", "Only a few kinds of bond are examined in naming a mode's motion, so it may also stretch others.", "Stability away from Γ wasn't calculated.", "The remaining notes are on the crystal's structure and ground state.", "The gap in r²SCAN is typically 20 to 30% too narrow, by our tests."], "structure": {"cell": {"a": 6.671}, "sites": [["Na", "4a", 0.0774, 0.0774, 0.0774], ["Br", "4a", 0.4039, 0.4039, 0.4039], ["O", "12b", 0.0058, 0.2147, 0.4017]], "relaxed_in": "r²SCAN", "starting_structure": "a measured one from the Crystallography Open Database"}, "values": {"lines_allowed_by_symmetry": 24, "strongest_line_cm-1": 803, "strongest_line_percent_of_area": 41, "strongest_line_efficiency_1e-9_per_cm_per_sr": 400, "total_efficiency_1e-9_per_cm_per_sr": 990, "lines": [{"frequency_cm-1": 68, "symmetry": "E", "area_percent_of_strongest": 2, "kinetic_energy_and_motion": "Br 47%, O 38%; shifts BrO₃ groups"}, {"frequency_cm-1": 80, "symmetry": "T", "area_percent_of_strongest": 17, "kinetic_energy_and_motion": "Br 45%, O 34%, Na 21%; shifts BrO₃ groups"}, {"frequency_cm-1": 89, "symmetry": "A", "area_percent_of_strongest": "<1", "kinetic_energy_and_motion": "Br 54%, O 36%; shifts BrO₃ groups"}, {"frequency_cm-1": 103, "symmetry": "T", "area_percent_of_strongest": 2, "kinetic_energy_and_motion": "O 73%, Br 16%; turns BrO₃ groups"}, {"frequency_cm-1": 118, "symmetry": "T", "area_percent_of_strongest": 8, "kinetic_energy_and_motion": "Br 56%, O 40%; shifts BrO₃ groups"}, {"frequency_cm-1": 138, "symmetry": "T", "area_percent_of_strongest": 20, "kinetic_energy_and_motion": "O 65%, Na 31%; turns BrO₃ groups"}, {"frequency_cm-1": 147, "symmetry": "E", "area_percent_of_strongest": 2, "kinetic_energy_and_motion": "Na 45%, O 39%, Br 16%"}, {"frequency_cm-1": 158, "symmetry": "T", "area_percent_of_strongest": 1, "kinetic_energy_and_motion": "Na 54%, O 40%"}, {"frequency_cm-1": 158, "symmetry": "A", "area_percent_of_strongest": 15, "kinetic_energy_and_motion": "O 76%, Na 23%; turns BrO₃ groups"}, {"frequency_cm-1": 185, "symmetry": "T", "area_percent_of_strongest": "<1", "kinetic_energy_and_motion": "Na 65%, O 21%"}, {"frequency_cm-1": 194, "symmetry": "E", "area_percent_of_strongest": 2, "kinetic_energy_and_motion": "O 54%, Na 40%; turns BrO₃ groups"}, {"frequency_cm-1": 199, "symmetry": "A", "area_percent_of_strongest": 6, "kinetic_energy_and_motion": "Na 66%, O 18%, Br 15%"}, {"frequency_cm-1": 206, "symmetry": "T", "area_percent_of_strongest": 1, "kinetic_energy_and_motion": "Na 56%, O 38%"}, {"frequency_cm-1": 222, "symmetry": "T", "area_percent_of_strongest": "<1", "kinetic_energy_and_motion": "O 47%, Na 41%"}, {"frequency_cm-1": 352, "symmetry": "E", "area_percent_of_strongest": 16, "kinetic_energy_and_motion": "O 90%; bends BrO₃ groups"}, {"frequency_cm-1": 361, "symmetry": "T", "area_percent_of_strongest": "<1", "kinetic_energy_and_motion": "O 92%; bends BrO₃ groups"}, {"frequency_cm-1": 368, "symmetry": "T", "area_percent_of_strongest": 16, "kinetic_energy_and_motion": "O 91%; bends BrO₃ groups"}, {"frequency_cm-1": 433, "symmetry": "A", "area_percent_of_strongest": 2, "kinetic_energy_and_motion": "O 80%, Br 19%; bends BrO₃ groups"}, {"frequency_cm-1": 439, "symmetry": "T", "area_percent_of_strongest": 2, "kinetic_energy_and_motion": "O 79%, Br 21%; bends BrO₃ groups"}, {"frequency_cm-1": 781, "symmetry": "E", "area_percent_of_strongest": 1, "kinetic_energy_and_motion": "O 79%, Br 20%; stretches Br–O antisymmetrically"}, {"frequency_cm-1": 789, "symmetry": "T", "area_percent_of_strongest": 32, "kinetic_energy_and_motion": "O 82%, Br 18%; stretches Br–O antisymmetrically"}, {"frequency_cm-1": 790, "symmetry": "T", "area_percent_of_strongest": "<1", "kinetic_energy_and_motion": "O 81%, Br 19%; stretches Br–O antisymmetrically"}, {"frequency_cm-1": 803, "symmetry": "A", "area_percent_of_strongest": 100, "kinetic_energy_and_motion": "O 90%; stretches Br–O symmetrically"}, {"frequency_cm-1": 825, "symmetry": "T", "area_percent_of_strongest": "<1", "kinetic_energy_and_motion": "O 86%; stretches Br–O"}], "optical_modes_by_where_symmetry_allows_them": {"Raman": "5A + 5E", "Raman and infrared": "14T"}, "mean_electronic_permittivity": 2.67}, "ground_state": {"method": "r²SCAN", "program": "dft", "energy_above_hull_meV_per_atom": 127, "magnetic_order": "none"}, "notes_on_the_results": {"notes": ["In the vibration at 803 cm⁻¹, with the largest move of an atom taken as 0.1 Å, the first-order changes of length include +0.11 Å for Br–O (1.66 Å long) and −0.07 to −0.03 Å for Na–O (2.40 to 2.49 Å long, and changing most at 2.40).", "Polar modes are given at their transverse frequencies, with only the Raman area that is scattered within about 15 cm⁻¹ of those. Their longitudinal and oblique waves scatter at other frequencies, up to 844 cm⁻¹, and are left out of the lines, the total and the shares."]}, "run_times": {"this_property": ["r²SCAN DFPT Γ-point phonons, permittivity and Born charges with their ground state (20 atoms, 32 k-points, further k-points of its own for the field's response): 18 s on 16 vCPUs (AMD EPYC).", "r²SCAN DFPT Raman tensors and χ⁽²⁾ with their ground state (20 atoms, 3×3×3 k-mesh, further k-points of its own for the field's response): 46 s on 16 vCPUs (Intel Xeon).", "Together these used 17 vCPU-minutes."]}}